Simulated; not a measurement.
{"formula": "Ag8SiS6", "space_group": "Pna2_1", "property": "relaxed structure and ground state", "method": {"name": "revPBE", "program": "dft", "in_general": "The crystal is relaxed with density functional theory in a plane-wave PAW code, using revPBE, a GGA functional, with spin. DFT starts from a learned potential's guess (PET-MAD or PET-OMat) where that lies near the starting structure, and from the starting structure too where the guess goes far. A few collinear magnetic orders are tried wherever a moment survives, and the relaxation keeps the starting symmetry unless such an order lowers it. All this is at 0 K, for perfectly ordered crystals, without zero-point energy, spin–orbit coupling, a Hubbard U or long-range dispersion forces."}, "structure": {"cell": {"a": 15.34, "b": 7.736, "c": 10.898}, "sites": [["Ag", "4a", 0.0155, 0.0176, 0], ["Ag", "4a", 0.0662, 0.2435, 0.2172], ["Ag", "4a", 0.0634, 0.5636, 0.9112], ["Ag", "4a", 0.0929, 0.6421, 0.562], ["Ag", "4a", 0.1283, 0.2779, 0.7509], ["Ag", "4a", 0.2305, 1.0054, 0.9816], ["Ag", "4a", 0.2438, 0.8808, 0.6029], ["Ag", "4a", 0.2386, 0.6137, 0.7988], ["Si", "4a", 0.1217, 0.7455, 0.2328], ["S", "4a", 0.0088, 0.7352, 0.1151], ["S", "4a", 0.1144, 0.8008, 0.7542], ["S", "4a", 0.1191, 0.5199, 0.3526], ["S", "4a", 0.1238, 0.2623, -0.0138], ["S", "4a", 0.1215, 0.9739, 0.3479], ["S", "4a", 0.2368, 0.7317, 0.1192]], "relaxed_in": "revPBE", "starting_structure": "a measured one from the Crystallography Open Database", "before_relaxation": {"space_group": "Pna2_1", "cell": {"a": 15.024, "b": 7.428, "c": 10.533}, "sites": [["Ag", "4a", 0.0158, 0.0078, 0], ["Ag", "4a", 0.0637, 0.2269, 0.2363], ["Ag", "4a", 0.0714, 0.5629, 0.9174], ["Ag", "4a", 0.0784, 0.5937, 0.5898], ["Ag", "4a", 0.1269, 0.2193, 0.7771], ["Ag", "4a", 0.2237, 0.9933, 0.9751], ["Ag", "4a", 0.2279, 0.8862, 0.5801], ["Ag", "4a", 0.2399, 0.6138, 0.7905], ["Si", "4a", 0.1235, 0.7294, 0.2498], ["S", "4a", 0.01, 0.7291, 0.1302], ["S", "4a", 0.114, 0.811, 0.7609], ["S", "4a", 0.1222, 0.4943, 0.3654], ["S", "4a", 0.1227, 0.2663, 0.0009], ["S", "4a", 0.1277, 0.9569, 0.3667], ["S", "4a", 0.2358, 0.7335, 0.1281]]}}, "values": {"volume_Å3_per_atom": 21.55, "density_g_per_cm3": 5.56, "formation_energy_eV_per_atom": -0.181, "band_gap_eV": 0.82, "least_direct_gap_eV": 0.82, "magnetic_order": "none"}, "measured": ["Measured at an unlisted temperature: a = 15.024 Å, b = 7.428 Å and c = 10.533 Å (Zeitschrift für Naturforschung B 32, 373, 1977; COD 7209375). The relaxed volume is 10.0% larger. In the measured cell, the relaxed fractional coordinates put the farthest atom 0.47 Å from its measured place. One Ag atom's 2 nearest Ag in the measured crystal lie at a mean of 3.09 Å, and in the relaxed one the same atoms lie at a mean of 3.47 Å. One Ag atom's 4 nearest S in the measured crystal lie at a mean of 2.65 Å, and in the relaxed one the same atoms lie at a mean of 2.85 Å. Either the calculation or the measurement may be at fault, since published coordinates are often much less sure than the cell."], "notes_on_the_results": {"notes": ["Relaxed Ag₈SiS₆: space group Pna2_1, 60 atoms in the primitive cell, 21.55 Å³ per atom, 5.56 g/cm³", "Neighbours: Ag1 has 3 S (2 at 2.52 and 1 at 2.68 Å) and 3 Ag (1 at 3.04, 1 at 3.19 and 1 at 3.31 Å). Ag2 has 4 S at 2.66 to 2.82 Å and 5 Ag at 3.04 to 3.34 Å [AgS₄ tetrahedron, angles 98 to 118°]. Ag3 has 4 S at 2.63 to 2.94 Å and 4 Ag at 2.98 to 3.31 Å. Ag4 has 3 S (1 at 2.45, 1 at 2.50 and 1 at 3.36 Å, the nearest two 161° apart) and 5 Ag at 3.00 to 3.31 Å [2 more S at 3.50 Å]. Ag5 has 3 S (1 at 2.54 and 2 at 2.57 Å) and 2 Ag at 2.99 and 3.14 Å [AgS₃ trigonal plane]. Ag6 has 3 S (1 at 2.58, 1 at 2.60 and 1 at 2.70 Å) and 3 Ag (1 at 3.04, 1 at 3.21 and 1 at 3.31 Å). Ag7 has 3 S (1 at 2.57, 1 at 2.65 and 1 at 2.74 Å) and 4 Ag at 2.97 to 3.34 Å. Ag8 has 2 S at 2.44 and 2.46 Å (170° apart) and 4 Ag at 2.97 to 3.28 Å. Si has 4 S (2 at 2.16, 1 at 2.17 and 1 at 2.18 Å) [SiS₄ tetrahedron]. S1 has 1 Si at 2.16 Å and 4 Ag (3 at 2.52 to 2.72 and 1 at 3.36 Å). S2 has 5 Ag at 2.44 to 2.82 Å. S3 has 1 Si at 2.18 Å and 4 Ag at 2.50 to 2.94 Å. S4 has 6 Ag at 2.52 to 2.67 Å. S5 and S6 have 1 Si at 2.16 to 2.17 Å and 3 Ag at 2.46 to 2.74 Å. The shortest Ag–Si distance is 3.64 Å.", "DFT ends in this structure both from the starting structure and from a learned potential's guess.", "Formation energy: −0.181 eV per atom, from fcc Ag (space group Fm-3m), Si (space group Fd-3m) and orthorhombic S₈ (space group Fddd).", "Magnetism: no moments survive from a start with parallel spins.", "Band gap (revPBE): 0.82 eV, direct, at Γ."]}, "run_times": {"this_calculation": ["The learned potential PET-MAD, first guess at the structure, which DFT may not use (60 atoms): 17 s on 4 vCPUs (Intel Xeon).", "revPBE single point, 5 runs (60 atoms): from 40 s (32 k-points) to 97 s (12 k-points, spin-polarised) on 16 vCPUs, summing to 5.2 min.", "revPBE relaxation, 2 runs (60 atoms, 7 steps): 65 s (12 k-points) and 88 s (16 k-points) on 16 vCPUs.", "revPBE single point with band energies, 2 runs (60 atoms, 16 k-points): 48 s (bands at 4 k-points) and 1.7 min (bands at 42 k-points) on 16 vCPUs.", "Together these used 2.8 vCPU-hours."]}}